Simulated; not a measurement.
{"formula": "Sc2Ta4Zn3C3", "space_group": "C2/c", "property": "electric field gradients and quadrupole couplings", "method": {"name": "r²SCAN", "program": "dft", "known_error": "In our tests on 74 crystals, 83 quadrupole couplings of various elements lay typically 10% from the measured ones, and within 25% four times in five, though small ones can be far off."}, "notes": ["The gradients are for atoms at rest. Vzz is the tensor's principal value of largest size. A coupling is the size of eQVzz/h, for the isotope's tabulated quadrupole moment Q (Stone, IAEA, INDC(NDS)-0833, 2021). A site's number counts its element's sites in the structure's order.", "Spin–orbit coupling is left out, which can move the gradients at and beside Ta. In our tests it moved some heavy elements' by next to nothing, and Bi's in Bi₂Se₃ by over half."], "values": {"sites": {"Sc": {"Vzz_1e21_V_per_m2": 3.85, "asymmetry": 0.22, "Vzz_axis": "at 50° to its shortest bond (to C)", "isotope": "45Sc", "quadrupole_coupling_size_MHz": 20.5, "highest_NQR_line_MHz": 4.37}, "Ta1": {"Vzz_1e21_V_per_m2": 4.84, "asymmetry": 0.61, "isotope": "181Ta", "quadrupole_coupling_size_MHz": 371, "highest_NQR_line_MHz": 76.3}, "Ta2": {"Vzz_1e21_V_per_m2": 4.78, "asymmetry": 0.65, "isotope": "181Ta", "quadrupole_coupling_size_MHz": 366, "highest_NQR_line_MHz": 74.9}, "Zn1": {"Vzz_1e21_V_per_m2": -7.84, "asymmetry": 0.61, "isotope": "67Zn", "quadrupole_coupling_size_MHz": 23.1, "highest_NQR_line_MHz": 6.53}, "Zn2": {"Vzz_1e21_V_per_m2": -7.86, "asymmetry": 0.65, "isotope": "67Zn", "quadrupole_coupling_size_MHz": 23.2, "highest_NQR_line_MHz": 6.5}, "C1": {"Vzz_1e21_V_per_m2": 1.31, "asymmetry": 0.16}, "C2": {"Vzz_1e21_V_per_m2": -0.87, "asymmetry": 0.19}}}, "structure": {"cell": {"a": 9.482, "b": 5.474, "c": 14.144, "beta": 103.28}, "sites": [["Sc", "8f", 0.044, 0.0801, 0.8951], ["Ta", "8f", 0.1107, 0.4075, 0.0824], ["Ta", "8f", 0.2264, 0.4201, 0.4176], ["Zn", "4e", 0, 0.4397, 0.25], ["Zn", "8f", 0.2376, 0.1518, 0.2515], ["C", "4c", 0.25, 0.25, 0], ["C", "8f", 0.0844, 0.253, 0.5001]], "relaxed_in": "r²SCAN", "starting_structure": "a calculated one from the Open Quantum Materials Database"}, "ground_state": {"method": "r²SCAN", "program": "dft", "energy_above_hull_meV_per_atom": 39, "magnetic_order": "none"}, "notes_on_the_results": {"notes": ["At Ta1, Ta2, Zn1, Zn2, C1 and C2, a coarser mesh of k-points may change the gradient by up to a quarter, or by 0.04 × 10²¹ V/m² where it is small."]}, "run_times": {"this_property": ["r²SCAN single point with electric field gradients, 2 runs (24 atoms): 30 s (243 k-points) and 82 s (576 k-points) on 16 vCPUs (Intel Xeon)."]}}